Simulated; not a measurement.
{"formula": "Y2Te5O13", "space_group": "P-1", "property": "Bader charges", "method": {"name": "r²SCAN+rVV10, with Bader's analysis of the density", "program": "our DFT code", "known_error": "In our tests on over 100 crystals, our DFT code's and VASP's mean charges of an element differed by 0.01 e in the median, and by about 0.3 e at most, in perchlorates, where our DFT code's match a calculation with all the electrons."}, "notes": ["Sites are numbered by element in the order of the structure's list, and are given only where an element's atoms differ by 0.05 e or more.", "A Bader charge is not an oxidation state: in a salt it's usually smaller, and in an alloy it also counts how the atoms share the space.", "Our own script averages the atoms' charges, and gives any maximum of the density on a bond between two like atoms of a non-metal or metalloid to those atoms.", "The values leave out spin–orbit coupling.", "The remaining notes are on the crystal's structure and ground state.", "The gap in r²SCAN+rVV10 is typically 20 to 30% too narrow, by our tests."], "structure": {"cell": {"a": 6.939, "b": 8.597, "c": 10.488, "alpha": 88.82, "beta": 86.72, "gamma": 74.97}, "sites": [["Y", "2i", 0.0028, 0.2632, 0.2627], ["Y", "2i", 0.4474, 0.4724, 0.3206], ["Te", "2i", 0.1233, 0.3472, 0.6072], ["Te", "2i", 0.1555, 0.8047, 0.1353], ["Te", "2i", 0.2743, 0.3941, 0.9818], ["Te", "2i", 0.2915, 0.8812, 0.4712], ["Te", "2i", 0.4333, 0.9041, 0.8035], ["O", "2i", 0.0464, 0.3495, 0.0628], ["O", "2i", 0.059, 0.0164, 0.1902], ["O", "2i", 0.0622, 0.2691, 0.7804], ["O", "2i", 0.0609, 0.8202, 0.5325], ["O", "2i", 0.1226, 0.4908, 0.3942], ["O", "2i", 0.2351, 0.4953, 0.6843], ["O", "2i", 0.3124, 0.7345, 0.7909], ["O", "2i", 0.3298, 0.7427, 0.2686], ["O", "2i", 0.3327, 0.222, 0.2778], ["O", "2i", 0.3351, 0.5136, 0.1148], ["O", "2i", 0.3417, 0.9836, 0.6249], ["O", "2i", 0.46, 0.1928, 0.0179], ["O", "2i", 0.4651, 0.674, 0.4966]], "relaxed_in": "r²SCAN+rVV10", "starting_structure": "a calculated one from the Materials Project"}, "values": {"mean_charges_e": {"Y": 2.31, "Te": 2.41, "O": -1.28}, "charges_of_unlike_sites_e": {"Te1": 2.43, "Te2": 2.41, "Te3": 2.38, "Te4": 2.38, "Te5": 2.42, "O1": -1.28, "O2": -1.3, "O3": -1.25, "O4": -1.28, "O5": -1.29, "O6": -1.31, "O7": -1.3, "O8": -1.27, "O9": -1.3, "O10": -1.28, "O11": -1.26, "O12": -1.24, "O13": -1.3}, "mean_basin_volumes_Å3": {"Y": 12.2, "Te": 17.8, "O": 14.5}}, "ground_state": {"method": "r²SCAN+rVV10", "program": "our DFT code", "energy_above_hull_meV_per_atom": 5, "magnetic_order": "none"}, "run_times": {"this_property": ["Our DFT code, r²SCAN+rVV10 single point with Bader charges (40 atoms, 72 k-points): 56 s on 16 vCPUs (AMD EPYC)."]}}